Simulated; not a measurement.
{"property": "capture of carriers at a defect's level", "host": "α-quartz SiO₂", "formula": "SiO2", "space_group": "P3_221", "defect": "As on a site of Si next to an interstitial H", "symbol": "As_Si–H_i", "level": "(+2/+1)", "method": "Every value is calculated by DFT, and not measured, in our plane-wave PAW DFT code. Each is under its method's name: the screened hybrid HSE06; DD-r²SCAN, which is r²SCAN with a share of 1/ε∞ = 0.417 of unscreened exact exchange; the middle-range hybrid HISS; or plain r²SCAN, whose gap is too narrow. The cell has 144 sites, on r²SCAN's lattice, with one mean-value k-point and smooth cutoffs centred on 510 eV (HSE06 and HISS) and 540 eV (DD-r²SCAN and r²SCAN). Each charge's start came from a search of many sites, shapes and spins in r²SCAN and HSE06, on an earlier build. HSE06 relaxed those starts. To find two states that a downhill path joins, one charge's structure is then given the other charge and relaxed. Each method relaxed both states at those spins, and followed each along the line through the minima, with closed shells kept unpolarised. Lower electronic states were searched for at both minima's structures, and not at the other points. The points take a looser SCF tolerance than the default, which moved a test's energy by under 0.2 meV. Where the carrier leaves its orbital on the defect, the difference of the two curves is extended as a straight line. Levels have Kumagai and Oba's correction (Phys. Rev. B 89, 195205), and count from that method's own band edges. The ions beyond the cell are added, as a second vibration that a point charge displaces, to the relaxation energies, Huang–Rhys factors, light, barriers and cross-sections. Cross-sections follow Alkauskas, Yan and Van de Walle (Phys. Rev. B 90, 075202), on each method's anharmonic curves. All take HSE06's electron–phonon coupling with the bands within 26 meV of the edge, uncorrected for the cell's charge, and a point charge's Sommerfeld factor at HSE06's harmonic mean mass. That analysis is by our own code. There is no spin–orbit coupling, dispersion term, vibrational entropy or narrowing of the gap by vibrations.", "lab_check": {"result": "This kind missed most of the marks that were set before it was compared with measurements. Only its levels passed. The figures are HSE06's, mostly for Si, Ge and GaN, and no gate oxide or silicon nitride was checked.", "levels": "Passed in HSE06 and DD-r²SCAN, and missed in the other two. 55 of 57 were found, and missed by 0.13 eV on average (10% of the gap), and by up to 0.67. DD-r²SCAN's missed by 0.13, HISS's by 0.18 and r²SCAN's by 0.28. Differences within a host missed by 0.14 eV, which is 90% of their mean size, though those over 0.2 eV had the right sign in 93% of pairs. The only three in oxides (Ga₂O₃ and ZnO) were all about 0.4 eV too shallow (34 to 71% of their depth). HSE06's gaps of GaN and AlN are 8% too narrow, and the other hybrids' 5 to 16% too wide. Oxides' gaps may be further off.", "relaxation_energies": "Missed. 20 were too large by 0.17 eV on average (53% of the measured mean), as an offset and not a factor, and the other hybrids' were larger still. In GaN about 0.07 eV of that comes from how the measured ones are defined. Changes within a host were good to 28%, and those over 0.1 eV had the right sign in 96% of pairs. Ten phonon energies were 37% too low, largely as they leave out the ions beyond the cell.", "light": "Missed. All 16 energies were too low, by 0.45 eV on average (17%; DD-r²SCAN's missed by 12% and HISS's by 11%) and by up to 1.3 in ZnO, though changes over 0.2 eV within a host all had the right sign. Ten widths in GaN were within 11% on average, but their order was unreliable.", "cross_sections": "Missed badly. 30 of 44 got a value. The 16 that release under three times their relaxation energy were off by a median factor of 10, and by up to 10⁵. The other 14 were off by a median factor of about 6,000, and by up to 10¹⁰ or more, nearly all too low, as were all 7 at attractive centres.", "barriers": "Missed. The cross-sections' own had a value for only 11, which missed by 0.02 eV on average, or as much as their size. Of the 16 classical barriers on the curves, 8 were under 0.1 eV, and the rest were 0.12 to 2.3 eV. So a high barrier or a small cross-section here doesn't show that the real capture is slow."}, "known_error": "A random sample, of 69 levels of 25 defects, was repeated in HSE06 in a cell about twice as large, at one k-point. In gaps over 2 eV the levels moved by 0.3% of the gap on average, the relaxation energies by 1.5% of their mean and the barriers by 5% of theirs. In narrower gaps those were 1.3%, 7% and 27%, the last mostly in a few cases. Cross-sections typically moved under twofold, but at worst by over 10⁵ (in Ge). By the later, fuller set of those repeats, about one in nine distances between the minima, and one in seven Huang–Rhys factors, moved by 10% or more. Searching 26 crossings in all coordinates changed their barriers by about 20% of their mean, and lowered 5 by over 0.1 eV. In a small cell, VASP's HSE06 repeated 172 sums of the two relaxation energies to 0.3% of their mean in the wider gaps, and to 0.5% in the narrower. In one more it ended in another electronic state, and was 55% higher. A barrier that rests on an extended curve is rough. Searching 61 defects again, with three times the random moves, found a lower state at 7 of their 183 stable charges (4%).", "definitions": "Q is the mass-weighted distance along the straight line from the higher charge's minimum (x = 0) to the lower's (x = 1). A charge's relaxation energy is its energy at the other's structure above its own minimum. Its phonon energy is from the cell's curvature along Q about that minimum, and its Huang–Rhys factor counts the phonons in its relaxation. A barrier on the curves is the least classical energy at which the two states meet, with the carrier at its band's edge. Tunnelling or a crossing off the line can make a real activation energy far lower, and a repulsive centre's field adds to it. Marcus's is (released − λ)²/4λ, for the mean relaxation energy λ, where the two are within twofold. A capture is inverted if it releases more than the final charge's relaxation energy. Light's energies are vertical ones, between the level and that band's edge. They're given where they lie in the gap and both charges keep the carrier on the defect, and don't show that it glows. A width is at half height, for a Gaussian. It takes one vibration along the line for all those in the cell, and so is narrower than they would give wherever soft and stiff ones both take part. A cross-section is for direct capture by many phonons alone, into one final structure, and is the coefficient over √(3kT/m), with the density-of-states mass. It leaves out capture through excited or hydrogen-like states, other vibrations, Auger capture and light, so a real one can be far larger. The carrier is taken to be in its band, though many oxides trap holes by themselves. A host's atom between the sites, with an empty site beside it, has sometimes just swung aside by about 1 Å, with its bonds whole. A small v is a vacancy.", "notes_with_values_in_HSE06_unless_they_name_another_method": ["Some of these results are doubtful; see the notes after them."], "band_gap_eV": {"HSE06": 7.82, "DD-r²SCAN": 10.58, "HISS": 8.97, "r²SCAN": 6.61}, "level_above_valence_band_eV": {"HSE06": 2.91, "DD-r²SCAN": 4.71, "HISS": 3.75, "r²SCAN": 1.85}, "distance_between_the_minima_u½Å": {"HSE06": 5.49, "DD-r²SCAN": 5.67, "HISS": 5.6, "r²SCAN": 5.56}, "longest_move_of_an_atom_Å": {"HSE06": 0.81, "DD-r²SCAN": 0.84, "HISS": 0.8, "r²SCAN": 0.8}, "part_of_each_relaxation_energy_from_ions_beyond_the_cell_eV": 0.33, "states": [{"charge": 2, "net_spin_μB": 0, "structure_in_HSE06": "One As lies on a 4-fold site of Si, with 4 O at 1.66 to 1.69 Å. One H lies between the sites, with 1 O at 0.98 Å. Those two atoms are 3.20 Å apart.", "relaxation_energy_eV": {"HSE06": 3.35, "DD-r²SCAN": 3.9, "HISS": 3.77, "r²SCAN": 2.88}, "phonon_energy_meV": {"HSE06": 85, "DD-r²SCAN": 90, "HISS": 86, "r²SCAN": 83}, "Huang_Rhys_factor": {"HSE06": 38.0, "DD-r²SCAN": 42.0, "HISS": 42.0, "r²SCAN": 33.0}}, {"charge": 1, "net_spin_μB": 1, "structure_in_HSE06": "One As lies on a 4-fold site of Si, with 4 O at 1.70 to 2.21 Å. One H lies between the sites, with 1 O at 0.98 Å. Those two atoms are 2.74 Å apart.", "relaxation_energy_eV": {"HSE06": 3.09, "DD-r²SCAN": 3.6, "HISS": 3.47, "r²SCAN": 3.01}, "phonon_energy_meV": {"HSE06": 95, "DD-r²SCAN": 101, "HISS": 98, "r²SCAN": 89}, "Huang_Rhys_factor": {"HSE06": 32.0, "DD-r²SCAN": 35.0, "HISS": 35.0, "r²SCAN": 33.0}}], "electron_capture": {"reaction": "As_Si–H_i(+2) + e⁻ → As_Si–H_i(+1)", "centre": "attractive", "energy_released_eV": {"HSE06": 4.91, "DD-r²SCAN": 5.87, "HISS": 5.22, "r²SCAN": 4.76}, "barrier_on_the_curves_eV": {"HSE06": 2.09, "DD-r²SCAN": "over 2.5", "HISS": 1.89, "r²SCAN": 1.91}, "Marcus's_barrier_eV": {"HSE06": 0.22, "DD-r²SCAN": 0.3, "HISS": 0.18, "r²SCAN": 0.28}, "emitted_light_eV": {"HSE06": 1.83, "DD-r²SCAN": 2.27, "HISS": 1.75, "r²SCAN": 1.75}, "its_width_at_0_K_eV": {"HSE06": 0.53, "DD-r²SCAN": 0.53, "HISS": 0.53, "r²SCAN": 0.53}, "absorbed_light_that_frees_the_carrier_eV": {"DD-r²SCAN": 9.77}, "doubts_on_the_cross_section": "With the coupling at As_Si–H_i(+2) instead, HSE06 gives 1.5e-20 cm². An attractive centre often captures much faster through its hydrogen-like states.", "direct_multiphonon_cross_section_at_300_K_cm²": {"HSE06": 5.3e-19, "DD-r²SCAN": 6.5e-22, "HISS": 1.9e-18, "r²SCAN": 1.6e-18}, "its_range_among_the_hybrids_in_decades": 3.5, "in_HSE06": {"coupling_eV_per_u½Å": 0.081, "coupling_taken_at": "As_Si–H_i(+1)", "Sommerfeld_factor_at_300_K": 51.0, "coefficient_at_300_K_cm³_per_s": 8.8e-12, "cross_section_cm²": {"150 K": 9.1e-19, "450 K": 5.6e-19}, "its_activation_energy_near_300_K_eV": -0.01}}, "hole_capture": {"reaction": "As_Si–H_i(+1) + h⁺ → As_Si–H_i(+2)", "centre": "repulsive", "energy_released_eV": {"HSE06": 2.91, "DD-r²SCAN": 4.71, "HISS": 3.75, "r²SCAN": 1.85}, "barrier_on_the_curves_eV": {"HSE06": 0.1, "DD-r²SCAN": 0.35, "HISS": 0.0, "r²SCAN": 0.59}, "Marcus's_barrier_eV": {"HSE06": 0.01, "DD-r²SCAN": 0.06, "HISS": 0.0, "r²SCAN": 0.1}, "emitted_light_eV": {"DD-r²SCAN": 0.81}, "its_width_at_0_K_eV": {"DD-r²SCAN": 0.56}, "absorbed_light_that_frees_the_carrier_eV": {"HSE06": 6.0, "DD-r²SCAN": 8.32, "HISS": 7.23, "r²SCAN": 4.86}, "doubts_on_the_cross_section": "A point charge overstates the repulsion of so heavy or weakly screened a carrier.", "direct_multiphonon_cross_section_at_300_K_cm²": {"HSE06": "under 1e-24", "DD-r²SCAN": "under 1e-24", "HISS": 1.8e-24, "r²SCAN": "under 1e-24"}, "in_HSE06": {"coupling_eV_per_u½Å": 0.0053, "coupling_taken_at": "As_Si–H_i(+2)", "Sommerfeld_factor_at_300_K": 4.2e-10}}, "agreement_between_methods": {"the_level_lies": {"in the gap's lower half": "HSE06, DD-r²SCAN, HISS and r²SCAN"}, "the_lower_barrier_on_the_curves_is": {"the hole's": "HSE06, DD-r²SCAN, HISS and r²SCAN"}, "the_electron's_capture_is": {"inverted": "HSE06, DD-r²SCAN, HISS and r²SCAN"}, "the_hole's_capture_is": {"not inverted": "HSE06, HISS and r²SCAN", "inverted": "DD-r²SCAN"}, "range_of_λ_among_the_hybrids_as_percent_of_its_mean": 15}, "atoms_in_HSE06": {"orbital_that_takes_the_carrier": "By Löwdin's projections at x = 0.43 and one k-point, which can make like atoms differ, it has 42% on As1 (mostly s), 17% on O5 (mostly p), 12% on O2 (mostly p) and 8% on O3 (mostly p), and 0% on the half of the atoms that is furthest from the defect.", "bonds_and_near_distances_that_change_most_Å_from_+2_to_+1": ["O5–H1 2.132 → 0.983", "O1–H1 0.977 → 1.872", "O5–As1 1.690 → 2.214", "O1–Si2 1.762 → 1.639", "Si1–O1 1.751 → 1.635", "O2–As1 1.657 → 1.721"], "columns": "atom | place at x = 0, in Å from the defect's middle | move to x = 1, in Å | moments at x = 0 and 1, in μB | Bader charges likewise", "nearest_atoms": ["As1 | 0.93 1.20 0.50 | 0.15 0.10 0.02 | 0.00 0.39 | 3.06 2.39", "H1 | -0.93 -1.20 -0.50 | 0.71 0.38 -0.10 | 0.00 0.01 | 0.67 0.66", "O1 | -1.78 -1.65 -0.33 | -0.08 -0.01 0.04 | 0.00 0.00 | -1.52 -1.67", "O2 | 2.47 1.45 1.06 | -0.07 0.42 0.42 | 0.00 0.19 | -1.39 -1.36", "O3 | 0.42 2.63 -0.16 | -0.02 0.11 0.08 | 0.00 0.10 | -1.40 -1.40", "O4 | -0.05 0.68 1.75 | 0.02 0.01 -0.09 | 0.00 0.04 | -1.41 -1.43", "O5 | 0.84 -0.03 -0.65 | -0.27 -0.29 -0.24 | 0.00 0.18 | -1.41 -1.38", "Si1 | -1.47 -3.16 0.49 | -0.03 0.07 -0.07 | 0.00 0.00 | 3.34 3.35", "Si2 | -3.01 -1.03 -1.43 | 0.05 -0.04 0.07 | 0.00 0.00 | 3.34 3.35"]}, "curves_in_HSE06": {"columns": "x | Q in u½Å | the cell's energy in eV above its own minimum, of As_Si–H_i(+2) | of As_Si–H_i(+1). Brackets mark a point that the curve leaves out, as one charge's electrons are changing their state there or before it, and a dash one that wasn't obtained.", "points": ["-0.26 | -1.43 | 2.658 | 5.928", "-0.20 | -1.12 | 1.445 | 4.652", "-0.14 | -0.79 | 0.627 | 3.741", "-0.10 | -0.53 | 0.260 | 3.281", "0.00 | 0.00 | 0.000 | 2.753", "0.14 | 0.78 | 0.350 | 2.493", "0.29 | 1.57 | 1.065 | 2.361", "0.43 | 2.35 | 1.805 | 2.124", "0.57 | 3.14 | 2.370 | 1.695", "0.71 | 3.92 | 2.670 | 1.070", "0.86 | 4.71 | 2.769 | 0.381", "1.00 | 5.49 | 3.014 | 0.000", "1.10 | 6.01 | 3.651 | 0.309", "1.13 | 6.20 | 4.062 | 0.620", "1.18 | 6.50 | 5.027 | 1.442", "1.23 | 6.78 | 6.354 | 2.655"]}, "repeats": {"HSE06_in_72_sites_at_one_k_point": {"level_above_valence_band_eV": 2.98, "distance_u½Å": 4.84, "relaxation_energies_eV": [3.29, 3.0], "barriers_eV": {"electron": 1.74, "hole": 0.04}, "sum_of_that_cell's_own_two_relaxation_energies_at_those_structures_eV": {"HSE06 in our DFT code": 5.456, "HSE06 in VASP 6.6.1, at 600 eV": 5.466, "the RPA on HSE06's orbitals, in our DFT code, for which one k-point is rough, above all in a narrow gap": 5.769}}, "HSE06_in_288_sites_at_one_k_point": {"level_above_valence_band_eV": 2.9, "distance_u½Å": 5.71, "relaxation_energies_eV": [3.34, 3.11], "barriers_eV": {"electron": 2.45, "hole": 0.11}, "cross_sections_at_300_K_cm²": {"electron": 1.4e-19, "hole": "under 1e-24"}}}, "host_crystal": {"primitive_cell_Å": ["4.9192 0.0000 0.0000", "-2.4596 4.2602 0.0000", "0.0000 0.0000 5.4160"], "supercell_matrix": [[-2, 1, 0], [-2, -3, 0], [2, 1, 2]], "nearest_image_Å": 13, "means_over_directions_in_r²SCAN": {"optical_permittivity": 2.4, "static_permittivity": 4.5, "mean_longitudinal_optical_phonon_meV": 124}, "masses_of_one_band_and_valley_in_HSE06": {"electron": {"density_of_states": 0.49, "harmonic_mean": 0.49}, "hole": {"density_of_states": 4.2, "harmonic_mean": 3.0}}}, "notes_on_the_results": {"notes_with_values_in_HSE06_unless_they_name_another_method": ["In As_Si–H_i(+2) the parts have moved apart.", "As_Si–H_i(+1) is never the lowest charge (a negative U), by at least 0.23 eV: +2 and 0 are equal at 2.07 eV from the valence band's edge.", "In the search for starts this pair at +2 lay above its separated parts at every Fermi level, so there it isn't bound, and would last only while they can't move.", "When the search's As_Si–H_i(+2), which is 0.61 eV above the lowest, was given an electron, it relaxed to a state 1.49 eV above the lowest As_Si–H_i(+1).", "In HSE06, DD-r²SCAN, HISS and r²SCAN an atom moves by over 0.6 Å, so one straight vibration describes the change only roughly.", "In DD-r²SCAN the bound on the electron's barrier holds only on this straight line. Two parabolas with the mean relaxation energy would cross at under half that height, so a bent path may be far lower.", "A level that involves a strongly relaxed state can depend on the cell. "]}, "run_times": ["HSE06 relaxation and search for lower electronic states in our DFT code, 4 runs (145 atoms): 22 to 36 s each on one H200.", "HSE06 in our DFT code: both charges' relaxations, the points of both curves, and the searches for lower electronic states, 3 runs (73 to 289 atoms): 82 to 414 s each on one H200.", "HSE06 relaxation of the perfect supercell, and band edges in the primitive cell, in our DFT code, 3 runs (72 to 288 atoms): 14 to 18 s each on one H200.", "HSE06 electron–phonon couplings with the band edges in our DFT code, 2 runs (145 to 289 atoms): 116 to 354 s each on one H200.", "DD-r²SCAN in our DFT code: both charges' relaxations, the points of both curves, and the searches for lower electronic states (145 atoms): 220 s on one H200.", "DD-r²SCAN relaxation of the perfect supercell, and band edges in the primitive cell, in our DFT code (144 atoms): 14 s on one H200.", "HISS in our DFT code: both charges' relaxations, the points of both curves, and the searches for lower electronic states (145 atoms): 206 s on one H200.", "HISS relaxation of the perfect supercell, and band edges in the primitive cell, in our DFT code (144 atoms): 24 s on one H200.", "r²SCAN in our DFT code: both charges' relaxations, the points of both curves, and the searches for lower electronic states (145 atoms): 500 s on 32 vCPUs (AMD EPYC).", "r²SCAN relaxation of the perfect supercell, and band edges in the primitive cell, in our DFT code (144 atoms): 10 s on 32 vCPUs (AMD EPYC).", "two points in the RPA on HSE06's orbitals in our DFT code, in the small cell, 2 runs (73 atoms): 126 to 195 s each on one H200."]}